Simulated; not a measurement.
{"formula": "BaScSe2F", "space_group": "P4/mmm", "property": "phonon spectrum", "method": {"name": "harmonic phonons by finite displacements in r²SCAN", "program": "The DFT code for the forces and phonopy 4.13 for the interpolation, with our own scripts for the force constants and sums", "known_error": "In our tests of r²SCAN on insulators without moments, the highest optical frequency at Γ, without any longitudinal shift, was typically 1.3% from the measured one (91 crystals) and the entropy at 298 K 1.2% (62), with nine in ten within about 6 and 4%, but one soft polar mode was 30% too low."}, "notes": ["The force constants are from frozen waves at 10 distinct wavevectors, on a superlattice that is at least 16 Å across.", "The LO–TO splitting is from Born charges and ε∞ found by perturbation theory with r²SCAN.", "The optical frequencies at Γ are without the shift of the longitudinal modes.", "The sums over the modes are given whether or not the crystal survives to each temperature, and leave out anharmonicity and thermal expansion.", "An instability between the calculated wavevectors could be missed, as could a weak one to a uniform strain.", "The Debye temperature is that of a Debye spectrum with the same mean frequency, and can lie far from the usual one, which rests on the sound waves.", "The dispersion's lines are in the reciprocal axes of the conventional cell, and run from Γ up to the wave that doubles the primitive cell. A point with * is interpolated, which is least sure for the lowest branches, and can make a real mode imaginary. At ζ = 0 the longitudinal modes have their shift for that direction.", "The remaining notes are on the crystal's structure and ground state.", "The gap in r²SCAN is typically 20 to 30% too narrow, by our tests."], "values": {"has_imaginary_modes": false, "highest_frequency_cm-1": 456, "optical_frequencies_at_gamma_cm-1": [63, 63, 82, 89, 116, 116, 122, 178, 178, 209, 209, 357], "highest_longitudinal_frequency_at_gamma_cm-1": 438, "frequencies_at_zone_boundary_cm-1": {"A": [36, 36, 75, 92, 98, 98, 143, 154, 186, 186, 198, 250, 250, 333, 415], "R": [53, 65, 91, 93, 110, 112, 120, 121, 182, 186, 187, 198, 244, 326, 426], "X": [54, 58, 62, 77, 90, 96, 122, 124, 127, 156, 179, 208, 209, 291, 357], "Z": [63, 63, 88, 88, 106, 120, 124, 125, 125, 183, 183, 199, 199, 318, 450], "M": [67, 67, 70, 88, 93, 93, 126, 153, 155, 155, 156, 220, 291, 291, 358]}, "dispersion_cm-1": {"(ζ, 0, 0)": {"ζ = 0": [0, 0, 0, 63, 67, 82, 89, 116, 122, 130, 178, 201, 209, 307, 357], "ζ = 1/8*": [20, 20, 36, 63, 80, 82, 89, 117, 123, 131, 180, 202, 209, 307, 357], "ζ = 1/4*": [37, 38, 63, 63, 82, 91, 111, 119, 123, 132, 181, 205, 208, 306, 357], "ζ = 3/8*": [49, 52, 62, 79, 82, 94, 121, 124, 128, 143, 181, 207, 208, 297, 357], "ζ = 1/2": [54, 58, 62, 77, 90, 96, 122, 124, 127, 156, 179, 208, 209, 291, 357]}, "(ζ, ζ, 0)": {"ζ = 0": [0, 0, 0, 63, 67, 82, 89, 116, 122, 130, 178, 201, 209, 307, 357], "ζ = 1/8*": [28, 31, 48, 75, 79, 84, 89, 114, 123, 132, 193, 203, 206, 306, 357], "ζ = 1/4": [49, 52, 68, 88, 90, 99, 112, 115, 124, 141, 194, 209, 232, 302, 357], "ζ = 3/8*": [60, 66, 69, 92, 92, 95, 125, 133, 145, 150, 176, 216, 274, 295, 358], "ζ = 1/2": [67, 67, 70, 88, 93, 93, 126, 153, 155, 155, 156, 220, 291, 291, 358]}, "(0, 0, ζ)": {"ζ = 0": [0, 0, 0, 63, 63, 82, 101, 116, 116, 152, 178, 178, 209, 209, 438], "ζ = 1/8*": [26, 26, 48, 69, 69, 86, 117, 117, 123, 168, 178, 178, 209, 209, 444], "ζ = 1/4*": [44, 44, 79, 81, 81, 96, 119, 119, 135, 178, 178, 207, 207, 230, 454], "ζ = 3/8*": [57, 57, 87, 87, 103, 104, 124, 124, 132, 181, 181, 202, 202, 291, 454], "ζ = 1/2": [63, 63, 88, 88, 106, 120, 124, 125, 125, 183, 183, 199, 199, 318, 450]}}, "density_of_states": {"bin_width_cm-1": 25, "percent_of_modes": [0, 3, 13, 18, 12, 10, 5, 12, 8, 4, 4, 3, 2, 0, 1, 1, 2, 2, 0]}, "mean_frequency_cm-1": 159, "mean_frequency_by_element_cm-1": {"Ba": 75, "Sc": 223, "Se": 128, "F": 239}, "debye_temperature_of_the_mean_frequency_K": 304, "widest_gap_cm-1": 24, "branch_groups": [{"branches": 14, "range_cm-1": [0, 333], "kinetic_energy_percent": {"Se": 43, "Ba": 21, "Sc": 20, "F": 15}}, {"branches": 1, "range_cm-1": [357, 456], "kinetic_energy_percent": {"F": 83, "Sc": 14}}], "zero_point_energy_meV_per_atom": 29.5, "vibrational_free_energy_meV_per_atom": {"50 K": 29, "100 K": 24, "200 K": 2, "298 K": -31, "600 K": -175, "1000 K": -424}, "vibrational_entropy_J_per_K_mol_atoms": {"50 K": 4.9, "100 K": 13.9, "200 K": 27.5, "298 K": 36.6, "600 K": 53.4, "1000 K": 66.0}, "isochoric_heat_capacity_J_per_K_mol_atoms": {"50 K": 9.0, "100 K": 16.7, "200 K": 21.9, "298 K": 23.4, "600 K": 24.5, "1000 K": 24.8}, "isochoric_specific_heat_at_298_K_J_per_g_K": 0.326, "mean_on_site_force_constant_N_per_m": {"Ba": 54, "Sc": 147, "Se": 89, "F": 78}, "rms_displacement_along_one_axis_at_298_K_Å": {"Ba": 0.114, "Sc": 0.081, "Se": 0.097, "F": 0.121}, "rms_displacement_along_one_axis_at_0_K_Å": {"Ba": 0.043, "Sc": 0.045, "Se": 0.044, "F": 0.069}, "rms_displacement_by_axis_at_298_K_Å": {"Ba": {"c": 0.094, "perpendicular to c": 0.123}, "Sc": {"c": 0.073, "perpendicular to c": 0.085}, "Se": {"c": 0.115, "perpendicular to c": 0.087}, "F": {"c": 0.076, "perpendicular to c": 0.139}}}, "structure": {"cell": {"a": 5.359, "c": 4.164}, "sites": [["Ba", "1a", 0, 0, 0], ["Sc", "1d", 0.5, 0.5, 0.5], ["Se", "2e", 0, 0.5, 0.5], ["F", "1c", 0.5, 0.5, 0]], "relaxed_in": "r²SCAN", "starting_structure": "a calculated one from the Alexandria database"}, "ground_state": {"method": "r²SCAN", "program": "dft", "energy_above_hull_meV_per_atom": 4, "magnetic_order": "none"}, "notes_on_the_results": {"notes": ["The zone's boundary is listed only where a wave doubles the cell. The softest mode there has 63% of its kinetic energy on Ba and 30% on Se. Ba moves furthest."]}, "run_times": {"this_property": ["r²SCAN single point, 21 runs: from 10 s (5 atoms, 256 k-points) to 40 s (10 atoms, 128 k-points) on 4 vCPUs (AMD EPYC), summing to 9.8 min.", "r²SCAN single point, 15 runs (20 atoms, 64 k-points): 21 to 28 s each on 16 vCPUs (AMD EPYC), summing to 6.0 min.", "r²SCAN DFPT permittivity and Born charges with their ground state (5 atoms, 175 k-points, 640-point k-mesh for the density and further k-points of its own for the field's response): 79 s on 4 vCPUs (AMD EPYC).", "phonopy, phonon spectrum and thermal properties from given force constants (5 atoms): 2 s on 4 vCPUs (AMD EPYC).", "phonopy, phonon density of states from given force constants (5 atoms): 2 s on 4 vCPUs (AMD EPYC).", "phonopy, phonon dispersion from given force constants (5 atoms): 2 s on 4 vCPUs (AMD EPYC).", "Together these used 2.3 vCPU-hours."]}}